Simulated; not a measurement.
{"formula": "Rb3Cr2NpSe6", "space_group": "C2/m", "property": "Bader charges", "method": {"name": "r²SCAN+rVV10, with Bader's analysis of the density", "program": "our DFT code", "known_error": "In our tests on over 100 crystals, our DFT code's and VASP's mean charges of an element differed by 0.01 e in the median, and by about 0.3 e at most, in perchlorates, where our DFT code's match a calculation with all the electrons."}, "notes": ["A Bader charge is not an oxidation state: in a salt it's usually smaller, and in an alloy it also counts how the atoms share the space.", "Our own script averages the atoms' charges, and gives any maximum of the density on a bond between two like atoms of a non-metal or metalloid to those atoms.", "The values leave out spin–orbit coupling.", "The remaining notes are on the crystal's structure and ground state.", "A partly filled 5f shell has several states in r²SCAN, and a calculation can end in one that is up to 0.1 eV per atom above the lowest, with another gap and another ranking of the magnetic orders.", "The ground state's moments on neptunium are the spins alone, without the orbital moments that spin–orbit coupling brings. The real moments on neptunium, and their order, may be quite different, or they may vanish.", "r²SCAN puts the filled 5f levels of neptunium too high and the empty ones too low, so the real gap may be much wider than r²SCAN's.", "With spin–orbit coupling a gap in r²SCAN+rVV10 is usually too narrow, so it needn't be nearer the real one than the gap without.", "r²SCAN+rVV10 can choose the wrong magnetic order, or give one to a crystal that really has none."], "caution": "The crystal's structure or ground state is in some doubt; see the notes after the results.", "structure": {"cell": {"a": 6.866, "b": 11.885, "c": 8.203, "beta": 106.35}, "sites": [["Rb", "2a", 0, 0, 0], ["Rb", "4g", 0, 0.3425, 0], ["Cr", "4h", 0, 0.167, 0.5], ["Np", "2d", 0, 0.5, 0.5], ["Se", "4i", 0.1981, 0, 0.6824], ["Se", "8j", 0.2438, 0.3184, 0.6858]], "relaxed_in": "r²SCAN+rVV10", "starting_structure": "a calculated one from the Alexandria database"}, "values": {"mean_charges_e": {"Rb": 0.77, "Cr": 1.28, "Np": 1.81, "Se": -1.11}, "mean_basin_volumes_Å3": {"Rb": 27.1, "Cr": 11.6, "Np": 21.5, "Se": 32.5}}, "ground_state": {"method": "r²SCAN+rVV10", "program": "our DFT code", "energy_above_hull_meV_per_atom": 44, "magnetic_order": "ferromagnetic", "kind_of_order_is_decided_in_this_method": false}, "notes_on_the_results": {"notes": ["The remaining notes are on the crystal's structure and ground state.", "The magnetic order is undecided, since the lowest states are too close to rank with confidence.", "The gap depends on the order: in r²SCAN+rVV10 and on the same k-points, another state, with opposed spins and no net moment, has a gap that is 0.12 eV wider."]}, "run_times": {"this_property": ["Our DFT code, r²SCAN+rVV10 single point with Bader charges (12 atoms, 128 k-points, spin-polarised): 2.1 min on 16 vCPUs (Intel Xeon)."]}}